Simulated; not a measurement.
{"formula": "MgNiTi2O6", "space_group": "R3", "property": "orbital make-up of the electronic states", "method": {"name": "r²SCAN+U (U = 2.4 eV on Ni and 1.4 eV on Ti), with Löwdin's projections of the states", "program": "our DFT code", "known_error": "In our tests on eleven compounds of Cr to Ni, VASP's U, which acts on other orbitals than our DFT code's, gave the d states 1 to 9 points more of the valence edge, in one made the lowest empty state another band's, and moved the d states' centre up by up to 0.4 eV and the anion's p down by up to 0.6 in the five where those were compared, while another choice of orbitals often changes a share by 10 to 60% of itself."}, "notes": ["Our DFT code projects the states on free atoms' orbitals, made orthogonal by Löwdin's method, and our own script averages over energy, so counts and shares are approximate.", "A shell's centre is the mean energy of the middle 80% of its filled states, over all its element's atoms, and its marks are the means around their 10% and 90% points. Its count includes its share of the bonds, so a formally empty shell has one too.", "What a shell has below the lowest energy that is counted, as in the 2s bands of N, O and F, is left out, so its count can be short.", "Energies are from the valence-band top, and states are counted down to −12 eV. A shell may have gaps between its marks, so its centre is a mean and needn't be a level. Weight in a distant band can pull a mark far out, and the centre too.", "The U lowers the filled states of the shell that it acts on and raises the empty ones, so these figures depend on its size.", "The shares of the highest filled and the lowest empty state are means over any states that are degenerate with them. Those within 0.3 eV can differ, since a flatter band nearby can outweigh that state.", "The rest of the states lies in shells that aren't named, such as most elements' outer s, or in no orbital, as between the atoms. Most metals' empty p shells aren't projected on, so their neighbours' counts and shares take in part of that weight.", "The remaining notes are on the crystal's structure and ground state.", "In our tests on oxides of divalent Mn or Ni, the gap in r²SCAN with a U was mostly too narrow, by up to 1.8 eV.", "r²SCAN+U can choose the wrong magnetic order, or give one to a crystal that really has none."], "values": {"filled_shells": {"Ni 3d": {"electrons_per_atom": 8.2, "centre_eV": -2.3, "lower_mark_eV": -4.8, "upper_mark_eV": -0.5}, "Ti 3d": {"electrons_per_atom": 1.9, "centre_eV": -3.09, "lower_mark_eV": -4.7, "upper_mark_eV": -1.1}, "O 2p": {"electrons_per_atom": 5.1, "centre_eV": -2.44, "lower_mark_eV": -4.6, "upper_mark_eV": -0.6}}, "shares_within_0.3_eV_of_the_valence_band_top_percent": {"O 2p": 71, "Ni 3d": 21, "Ti 3d": 6, "the rest": 2}, "shares_within_0.3_eV_of_the_conduction_band_bottom_percent": {"Ti 3d": 71, "Ni 3d": 16, "O 2p": 10, "the rest": 4}, "shares_of_the_highest_filled_state_percent": {"O 2p": 75, "Ni 3d": 18, "Ti 3d": 4, "the rest": 2}, "shares_of_the_lowest_empty_state_percent": {"Ti 3d": 71, "Ni 3d": 16, "O 2p": 8, "the rest": 5}}, "structure": {"cell": {"a": 5.047, "c": 13.852}, "sites": [["Mg", "3a", 0, 0, 0], ["Ni", "3a", 0, 0, 0.2954], ["Ti", "3a", 0, 0, 0.5022], ["Ti", "3a", 0, 0, 0.7907], ["O", "9b", 0.0184, 0.6476, 0.0658], ["O", "9b", 0.0358, 0.3525, 0.559]], "relaxed_in": "r²SCAN+U (U = 2.4 eV on Ni and 1.4 eV on Ti)", "starting_structure": "a calculated one from the Materials Project"}, "ground_state": {"method": "r²SCAN+U", "program": "our DFT code", "energy_above_hull_meV_per_atom": 0, "magnetic_order": "antiferromagnetic"}, "run_times": {"this_property": ["Our DFT code, r²SCAN+U single point with density of states (20 atoms, 6×6×6 k-mesh, 13×13×13 k-mesh for the density of states, spin-polarised): 1.9 min on 16 vCPUs (AMD EPYC)."]}}